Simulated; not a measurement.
{"formula": "C6H10Br2Cl2CuN8", "space_group": "P2_1/c", "property": "band gap", "method": {"name": "HSE06, without phonons or spin–orbit coupling", "program": "dft", "known_error": "In our tests on 44 magnetic insulators of 3d metals, HSE06 missed the measured gap, mostly an edge of absorption, by 0.7 eV on average, and was usually too wide."}, "notes": ["The least direct gap is taken within one spin.", "HSE06's band edges were sought on its k-mesh, at points where the ground state's bands lie at or near their edges, and where its own levels pointed to a narrower gap. So a place that symmetry doesn't fix is usually taken from those bands, and is only rough.", "Coordinates of k are in the reciprocal axes of the conventional cell.", "The remaining notes are on the crystal's structure and ground state.", "r²SCAN+rVV10 can choose the wrong magnetic order, or give one to a crystal that really has none."], "caution": "The crystal's structure or ground state is in some doubt; see the notes after the results.", "values": {"band_gap_eV": 2.48, "gap_type": "between opposite spins", "valence_top_at": "zone-boundary point k = (0.5, 0, 0)", "conduction_bottom_at": "near k = (0.33, 0, −0.33)", "least_direct_gap_eV": 2.84, "least_direct_gap_at": "Γ", "sizes_of_the_largest_moments_within_atomic_spheres_μB": {"Cu": 0.65}}, "structure": {"cell": {"a": 13.02, "b": 6.895, "c": 7.462, "beta": 92.05}, "sites": [["Cu", "2a", 0, 0, 0], ["C", "4e", 0.1481, 0.1738, 0.5217], ["C", "4e", 0.3086, 0.5313, 0.0265], ["C", "4e", 0.3676, 0.5767, 0.86], ["N", "4e", 0.1299, 0.1411, 0.9882], ["N", "4e", 0.2198, 0.0589, 0.9433], ["N", "4e", 0.2478, 0.1441, 0.4982], ["N", "4e", 0.2912, 0.1875, 0.9488], ["H", "4e", 0.0942, 0.065, 0.5629], ["H", "4e", 0.2547, 0.6468, 0.0567], ["H", "4e", 0.3167, 0.6261, 0.7505], ["H", "4e", 0.361, 0.5066, 0.1418], ["H", "4e", 0.4127, 0.047, 0.318], ["Br", "4e", 0.078, 0.7077, 0.7383], ["Cl", "4e", 0.4565, 0.7324, 0.4149]], "relaxed_in": "r²SCAN+rVV10", "starting_structure": "a measured one from the Crystallography Open Database"}, "ground_state": {"method": "r²SCAN+rVV10", "program": "dft", "energy_above_hull_meV_per_atom": 336, "band_gap_eV": 0.99, "magnetic_order": "ferromagnetic", "kind_of_order_is_decided_in_this_method": false}, "notes_on_the_results": {"notes": ["The valence top is in the majority spin, and the conduction bottom in the other.", "At their nearest, the two edges' k-points lie 0.29 Å⁻¹ apart.", "The remaining notes are on the crystal's structure and ground state.", "The magnetic order is undecided, since the lowest states are too close to rank with confidence."]}, "run_times": {"this_property": ["HSE06 single point with band energies (58 atoms, 12 k-points, bands at 8 k-points, spin-polarised): 99 s on 32 vCPUs (Intel Xeon)."]}}